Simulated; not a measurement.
{"formula": "Pt3Cu4Au2", "space_group": "C2/m", "property": "plasma frequency and Fermi velocity", "method": {"name": "r²SCAN", "program": "The DFT code and BoltzTraP2 26.3.1", "known_error": "In our tests on 28 metals, its plasma frequencies missed the measured ones by 13% in the median and were mostly too high, most of all in the magnets Fe and FeSn, at 1.7 and 2.6 times the measured."}, "notes": ["BoltzTraP2 interpolated the bands from 3682 irreducible k-points. The sums over the Fermi surface are at 300 K, without spin–orbit coupling. The plasma frequency is Drude's, unscreened. All electrons are taken to have one mean free path λ, which isn't calculated. Correlations that make electrons heavier are left out."], "structure": {"cell": {"a": 8.306, "b": 3.929, "c": 8.079, "beta": 104.46}, "sites": [["Pt", "2a", 0, 0, 0], ["Pt", "4i", 0.3368, 0, 0.4373], ["Cu", "4i", 0.0054, 0, 0.3385], ["Cu", "4i", 0.3351, 0, 0.1106], ["Au", "4i", 0.3308, 0, 0.7837]], "relaxed_in": "r²SCAN", "starting_structure": "a calculated one from the Alexandria database"}, "values": {"plasma_frequency_eV": 4.97, "rms_fermi_velocity_1e5_m_per_s": 6.34, "resistivity_times_mean_free_path_1e-16_ohm_m2": 13.6, "lowest_plasma_frequency_eV": 4.53, "highest_plasma_frequency_eV": 5.49, "resistivity_times_mean_free_path_along_best_axis_1e-16_ohm_m2": 12.0, "resistivity_times_mean_free_path_along_worst_axis_1e-16_ohm_m2": 16.1}, "ground_state": {"method": "r²SCAN", "program": "dft", "energy_above_hull_meV_per_atom": 44, "magnetic_order": "none"}, "notes_on_the_results": {"notes": ["The plasma frequency is 5.49 eV at 2° from c, 4.85 at 2° from the normal to the bc plane and 4.53 along b, with a root mean square of 4.97. On their own k-mesh, these sums have 0.33 states per eV and atom at the Fermi level.", "The resistivity times λ is 12.0 × 10⁻¹⁶ Ω m² at 17° from c, 13.4 at 17° from the normal to the bc plane and 16.1 along b, with a harmonic mean of 13.6."]}, "run_times": {"this_property": ["r²SCAN single point with band energies, 11 runs (9 atoms, 384 k-points): from 9 s (bands at 164 k-points) to 23 s (bands at 920 k-points) on 16 vCPUs (AMD EPYC), summing to 3.2 min.", "BoltzTraP2, band interpolation and Boltzmann transport, 3 runs (9 atoms, 6 bands): from 13 s (164 irreducible k-points) to 18 s (1,214 irreducible k-points) on 4 vCPUs (AMD EPYC), summing to 45 s.", "BoltzTraP2, band interpolation and Boltzmann transport (9 atoms, 6 bands, 3,682 irreducible k-points): 40 s on 32 vCPUs (Intel Xeon).", "Together these used 76 vCPU-minutes."]}}